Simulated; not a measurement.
{"formula": "Sc2Zn5In", "space_group": "Cmcm", "property": "plasma frequency and Fermi velocity", "method": {"name": "r²SCAN", "program": "The DFT code and BoltzTraP2 26.3.1", "known_error": "In our tests on 28 metals, its plasma frequencies missed the measured ones by 13% in the median and were mostly too high, most of all in the magnets Fe and FeSn, at 1.7 and 2.6 times the measured."}, "notes": ["BoltzTraP2 interpolated the bands from 918 irreducible k-points. The sums over the Fermi surface are at 300 K, without spin–orbit coupling. The plasma frequency is Drude's, unscreened. All electrons are taken to have one mean free path λ, which isn't calculated. Correlations that make electrons heavier are left out."], "structure": {"cell": {"a": 4.078, "b": 15.615, "c": 8.942}, "sites": [["Sc", "4a", 0, 0, 0], ["Sc", "4c", 0, 0.1932, 0.25], ["Zn", "4c", 0, 0.3783, 0.25], ["Zn", "8f", 0, 0.1957, 0.6058], ["Zn", "8f", 0, 0.3539, 0.5216], ["In", "4c", 0, 0.543, 0.25]], "relaxed_in": "r²SCAN", "starting_structure": "a calculated one from the Alexandria database"}, "values": {"plasma_frequency_eV": 3.58, "rms_fermi_velocity_1e5_m_per_s": 4.2, "resistivity_times_mean_free_path_1e-16_ohm_m2": 17.2, "lowest_plasma_frequency_eV": 2.78, "highest_plasma_frequency_eV": 4.54, "resistivity_times_mean_free_path_along_best_axis_1e-16_ohm_m2": 11.0, "resistivity_times_mean_free_path_along_worst_axis_1e-16_ohm_m2": 26.8}, "ground_state": {"method": "r²SCAN", "program": "dft", "energy_above_hull_meV_per_atom": 58, "magnetic_order": "none"}, "notes_on_the_results": {"notes": ["The plasma frequency is 4.54 eV along a, 3.17 along c and 2.78 along b, with a root mean square of 3.58. On their own k-mesh, these sums have 0.49 states per eV and atom at the Fermi level.", "The resistivity times λ is 11.0 × 10⁻¹⁶ Ω m² along a, 21.6 along c and 26.8 along b, with a harmonic mean of 17.2."]}, "run_times": {"this_property": ["r²SCAN single point with band energies, 7 runs (16 atoms, 192 k-points): from 12 s (bands at 64 k-points) to 67 s (bands at 918 k-points) on 16 vCPUs (Intel Xeon), summing to 4.7 min.", "BoltzTraP2, band interpolation and Boltzmann transport, 4 runs (16 atoms, 11 bands): from 2 s (64 irreducible k-points) to 6 s (918 irreducible k-points) on 4 vCPUs (AMD EPYC), summing to 16 s.", "Together these used 76 vCPU-minutes."]}}